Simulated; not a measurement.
{"step": "AlH2(acac)* → AlH(acac)* + H*", "abbreviations": {"acac": "acetylacetonate, C5H7O2"}, "face": "θ-CuAl₂(001)", "about": "Part of a network of reactions for the thermal atomic layer deposition of CuAl2 on itself. The slab was cut from the crystal at rev-vdW-DF2's lattice (a = 6.044, c = 4.870 Å), and is 7.1 Å thick, with its lowest 55% of atoms held and Al outermost. In rev-vdW-DF2 it had the lowest surface energy of 29 endings of 9 low-index faces that aren't polar, each in its smallest cell, at chemical potentials midway between those of the film's equilibria with its two neighbouring solids. In rev-vdW-DF2's tests of this slab with Cl, CO and an adatom, a finer k-mesh than the energies' moved an energy of adsorption by up to 0.07 eV (5.8%), a wider cell (where the site was the same) by 0.02 eV (1.8%), and more held layers by 0.10 eV (8.0%), where the percentages are of those energies' mean size. The film is taken to be this form of the crystal, though it may grow in another, or be amorphous.", "method": "Plane-wave PAW DFT in our DFT code. rev-vdW-DF2 made the structures and vibrations, from starts that learned potentials proposed, and r²SCAN+rVV10, optB88-vdW and RPBE are single points on those structures. optB88-vdW is close kin to rev-vdW-DF2, so their agreement shows little, and RPBE has no dispersion, so it binds large fragments too weakly. A star marks what is adsorbed. Each fragment is alone in its cell on a clean face, where a film that grows is crowded and rough. Energies are electronic, with no zero-point energy unless they say so. The slab is Al64Cu24, with its lowest 48 atoms held, in a cell of 1.46 nm² by 25 Å, with a dipole correction. Its k-mesh is 3×3 for structures and 3×3 for energies, which are extrapolated from a Gaussian smearing of 0.2 eV. Each energy had a search for lower electronic states. rev-vdW-DF2's also tested for a magnet, and the other methods have spin only where it found one. Wavenumbers are with the slab held still, so by the reduced mass the stretch of a bond to one of its atoms is too low, by up to about half where that atom is much the lighter. Reactants and products are each at their lowest found, and apart, from runs that aren't among those timed here. Free molecules and solids were relaxed in rev-vdW-DF2 too, in cells and meshes of their own, and each method has one cutoff for them and the slab. Atoms count as bonded within 1.22 times the sum of their covalent radii plus 0.1 Å, and hollows of different stacking aren't told apart.", "search": "The learned potential PET-MAD began 18 scans and 40 guesses with the bonds half made, and refined the lowest, which it also tried at 24 other places. Another learned potential climbed from 32 copies of the lowest tops. DFT tried 3 of the lowest paths, and a lower one may exist. Moves between sites and conformers are taken to be faster than the step. One calculator jumped between all these structures, which is the likely cause of any warning on its trajectory's energy.", "known_errors": ["Against 15 barriers of small molecules on Ru, Rh, Ir and NiAl, derived from measurements (three are those of functionals that match molecular beams, one of them RPBE), the mean absolute error was 0.41 eV (46% of the mean size) in rev-vdW-DF2, 0.50 (55%) in r²SCAN+rVV10, 0.35 (39%) in optB88-vdW and 0.16 (18%) in RPBE. On average rev-vdW-DF2 put the 7 from the gas 0.56 eV (77%) too low, the 5 splittings on the surface 0.29 eV (31%) too low and the 3 recombinations 0.28 eV (22%) too high. In rev-vdW-DF2, 29 differences between them of over 0.2 eV (0.87 on average) were 58% off, and 86% had the right sign. So rev-vdW-DF2 missed our pass mark (0.2 eV and 25%, with differences under 50% off and 85% right in sign). RPBE met it. Trends between faces are barely tested. No measured case had a halogen, a precursor or a large ligand, or was on Mo or a silicide.", "In all 26 whole reactions that were checked against tabulated enthalpies (of metal halides, carbonyls and RuO₄), all four methods put the way from the gaseous precursor to the film too far uphill, by a mean 1.6 to 1.9 eV a molecule (47% to 57% of the mean size). Their spread doesn't show this error, and how it's shared among the steps is unknown.", "A random 162 steps were searched again on PET-MAD alone, about three times as hard and from another seed. In rev-vdW-DF2 its top was over 0.1 eV lower (about 14% of a typical barrier) in 24, and that much higher in 11. Only 10 of the lower ones were converged saddles that lead to the products, and those were at most 0.5 eV lower.", "As a test of the program alone, VASP made r²SCAN+rVV10 single points on the same structures for 1099 steps of smaller fragments without spin. Its barriers differed from our DFT code's by a mean 0.004 eV (0.6% of their mean size), and by at most 0.03."], "outcome": "The top is a saddle that was converged on DFT's forces, with a negative curvature along its mode. DFT relaxations from its two sides gave the structures before and after it. Those could stop at 0.05 eV/Å, so either may be a shelf and no true minimum.", "top_above_the_reactants_eV": {"rev-vdW-DF2": 0.75, "r²SCAN+rVV10": 0.83, "optB88-vdW": 0.85, "RPBE": 0.71, "range": "0.14 eV, 18% of their mean size (0.10 eV without RPBE)"}, "top_above_the_free_molecule_eV": {"rev-vdW-DF2": -1.48, "r²SCAN+rVV10": -1.68, "optB88-vdW": -1.57, "RPBE": -0.02, "range": "1.66 eV, 140% of their mean size (0.20 eV without RPBE)", "signs": "too near zero to tell"}, "reaction_energy_eV": {"rev-vdW-DF2": 0.13, "r²SCAN+rVV10": 0.31, "optB88-vdW": 0.09, "RPBE": 0.03, "range": "0.28 eV, 200% of their mean size (0.22 eV without RPBE)", "signs": "too near zero to tell"}, "rates": {"about": "By transition-state theory, at kT/h over the highest in free energy of the top and the two sides, with no tunnelling, diffusion or count of equivalent paths. Where two fragments meet, a constant is per site, and is to be multiplied by both coverages. The adsorbate's atoms vibrate harmonically on a rigid slab, with imaginary modes and those under 50 cm⁻¹ raised to that, which understates the entropy of what is loosely bound.", "°C": [200, 300, 400], "forward": {"rev-vdW-DF2_zero_point_change_to_the_top_eV": -0.1, "rev-vdW-DF2_prefactor_over_the_top_at_300_°C_per_s": "8.1e+12", "log10_rate_constant_per_s": {"rev-vdW-DF2": [5.9, 7.1, 8.1], "r²SCAN+rVV10": [5.0, 6.4, 7.4], "optB88-vdW": [4.8, 6.3, 7.3], "RPBE": [6.3, 7.5, 8.4], "range": [1.5, 1.2, 1.1], "range_without_RPBE": [1.1, 0.8, 0.8]}}, "backward": {"rev-vdW-DF2_zero_point_change_to_the_top_eV": -0.06, "rev-vdW-DF2_prefactor_over_the_top_at_300_°C_per_s": "6.9e+12", "log10_rate_constant_per_s": {"rev-vdW-DF2": [6.7, 7.8, 8.6], "r²SCAN+rVV10": [7.8, 8.7, 9.4], "optB88-vdW": [5.3, 6.7, 7.6], "RPBE": [6.2, 7.4, 8.3], "range": [2.5, 2.0, 1.8], "range_without_RPBE": [2.5, 2.0, 1.8]}}, "from_the_gas": {"about": "Of an ideal gas that is trapped at every collision, and then either leaves or takes this step, on 15 sites a nm².", "collisions_per_site_and_s_at_10_Pa": [7100.0, 6500.0, 6000.0], "log10_chance_per_collision": {"rev-vdW-DF2": [0.0, 0.0, 0.0], "r²SCAN+rVV10": [0.0, 0.0, 0.0], "optB88-vdW": [0.0, 0.0, 0.0], "RPBE": [-6.2, -6.2, -6.2], "range": [6.2, 6.2, 6.2], "range_without_RPBE": [0.0, 0.0, 0.0]}}}, "in_rev-vdW-DF2": {"apart": {"AlH2(acac)*": "O to 1 Al (×2); C to 1 Al; H to 1 Al", "AlH(acac)*": "Al to 3 Al; O to 1 Al (×2); C to 1 Al", "H*": "H to 1 Al"}, "along_the_path": {"before": {"eV_against_the_top_on_the_structures_mesh": -0.65, "parting_Al1–H16_Å": 1.65, "bonded": "Al to 2 Al; O to 1 Al (×2); C to 1 Al; H to 1 Al"}, "top": {"eV_against_the_top_on_the_structures_mesh": 0.0, "parting_Al1–H16_Å": 2.12, "bonded": "Al to 3 Al; O to 1 Al (×2); C to 1 Al; H to 1 Al"}, "after": {"eV_against_the_top_on_the_structures_mesh": -0.04, "parting_Al1–H16_Å": 2.49, "bonded": "Al to 3 Al; O to 1 Al (×2); C to 1 Al; H to 1 Al and 1 Cu"}}, "at_the_top": {"bonds_to_the_slab_Å": {"Al1–Al(s)": [2.66, 2.81, 3.07], "O7–Al(s)": [1.92], "C10–Al(s)": [2.17], "O15–Al(s)": [1.87], "H16–Al(s)": [1.81]}, "own_bonds_Å": {"C2–C6": 1.49, "Al1–O7": 1.87, "C6–O7": 1.41, "C6–C8": 1.35, "C8–C10": 1.48, "C10–C11": 1.52, "Al1–O15": 1.83, "C10–O15": 1.5, "Al1–H17": 1.58}, "bader_charge_e": "not given, as its basins were doubtful", "work_function_eV": {"clean": 4.06, "with_it": 3.84}, "largest_move_of_a_slab_atom_Å": 0.6, "wavenumbers_cm-1": "565i 85 89 113 139 184 188 223 229 242 252 258 321 360 366 397 461 499 518 551 564 574 580 707 746 826 856 921 988 1008 1014 1049 1100 1140 1164 1282 1348 1359 1408 1415 1425 1435 1611 1880 2906 2908 2961 2968 2996 3029 3063", "structure_Å": "Al1 0.00 0.00 2.20; C2 3.12 -2.17 3.50; H3 3.23 -3.16 3.96; H4 3.16 -1.40 4.29; H5 3.97 -2.00 2.83; C6 1.83 -2.07 2.76; O7 1.67 -0.83 2.10; C8 0.82 -2.98 2.79; H9 1.03 -3.89 3.35; C10 -0.54 -2.93 2.21; C11 -1.58 -3.43 3.20; H12 -2.58 -3.42 2.75; H13 -1.61 -2.79 4.10; H14 -1.35 -4.46 3.51; O15 -0.93 -1.54 1.82; H16 -1.40 0.73 0.78; H17 -0.27 0.65 3.62; Al(s) 1.92 -0.57 0.22; Al(s) -1.52 -1.59 0.05; Al(s) 0.06 1.43 -0.04; Al(s) -0.43 -4.16 0.43"}}, "notes": ["No barrier was sought between the gas and its adsorbed state."], "doubts": ["Some of these results are doubtful; see the notes after them."], "notes_on_the_results": {"doubts": ["AlH2(acac)* moves an atom of the slab by 0.8 Å, so it doesn't simply lie on the face as that was cut.", "AlH(acac)* moves an atom of the slab by 0.76 Å, so it doesn't simply lie on the face as that was cut."]}, "run_times": ["a search for a fragment's poses with the learned potential PET-MAD (105 atoms): 441 s on 16 vCPUs (AMD EPYC).", "a search for a step's saddles with the learned potential PET-MAD (105 atoms): 1,519 s on 16 vCPUs (AMD EPYC).", "rev-vdW-DF2 search for a saddle and its ends in our DFT code, with the learned potential PET-MAD choosing the steps, 2 runs (105 atoms): 493 to 625 s each on 16 vCPUs (AMD EPYC).", "rev-vdW-DF2 relaxation of a slab in our DFT code (88 atoms): 45 s on 16 vCPUs (AMD EPYC).", "rev-vdW-DF2 single point on a slab in our DFT code, with a search for lower electronic states, 3 runs (88 to 105 atoms): 29 to 243 s each on 16 vCPUs (AMD EPYC).", "r²SCAN+rVV10 single point on a slab in our DFT code, with a search for lower electronic states, 2 runs (88 to 105 atoms): 112 to 141 s each on 16 vCPUs (AMD EPYC).", "optB88-vdW single point on a slab in our DFT code, with a search for lower electronic states, 2 runs (88 to 105 atoms): 32 to 57 s each on 16 vCPUs (AMD EPYC).", "RPBE single point on a slab in our DFT code, with a search for lower electronic states, 2 runs (88 to 105 atoms): 34 to 52 s each on 16 vCPUs (AMD EPYC).", "searches for saddles and their ends with a learned potential, and not DFT (105 atoms): 31 s on one shared H100.", "rev-vdW-DF2 force constants of an adsorbate by finite differences in our DFT code, 3 runs (105 atoms): 742 to 1,302 s each on 16 vCPUs (AMD EPYC)."]}